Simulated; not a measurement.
{"title": "The residual resistivity of IrSi (MnP type) with vacancies on sites of Ir, 12.0 for each 100 of all its sites, which is 24% of its Ir sites", "composition, at.%": {"Si": 56.8, "Ir": 43.2}, "the perfect crystal": "IrSi (MnP type), Pnma (62)", "series": ["The residual resistivity of IrSi (MnP type) with vacancies on sites of Ir", "The residual resistivity of IrSi (MnP type) with defects, about 12 for each 100 of all the crystal's sites", "The residual resistivity of silicides with vacancies on sites of the other element, about 12 for each 100 of all the crystal's sites"], "method": "The Kubo–Greenwood formula, summed by our own script on the levels and velocities of plane-wave PAW DFT in VASP 6.6.1, in r²SCAN, PBEsol and LDA, all on structures that PBEsol relaxed at 400 eV on 2×2×2 k-points. Each method has one self-consistent run on each cell, on 8 other inequivalent k-points, at 400 eV, with a Gaussian smearing of 0.1 eV and the PBE PAW datasets Si and Ir. The runs have no spin, and no moments were tried. A periodic cell conducts perfectly by itself, so each one's conductivity, as a mean over directions, was summed with an added scattering rate η of 0.1 to 0.5 eV (a Lorentzian's half width), and fitted to 1/(ρ + aη) + cη. The result is the cells' mean ρ, and the extrapolation is our own. The atoms are at rest, so it leaves out phonons, as well as grain boundaries, surfaces, spin–orbit coupling and localisation beyond the cell.", "structures found by": "Three supercells of different shapes each had 100 Si and 100 Ir sites. In each, 24 random Ir atoms were taken out. Each cell was shaken and relaxed on the learned potential PET-MAD, and PBEsol then relaxed its atoms and its cell. The disorder is frozen in, and wasn't annealed. We didn't calculate whether the crystal would hold so much, or would hold it in this form, so a real film may instead have other defects, clusters or a second phase.", "our tests": "We compared about 680 of our results with about 3 defects for each 100 sites, in PBEsol, with the dilute limit by another method and program, which they needn't match exactly. In hosts with ample carriers, about 530 defects with no spin gave a median of 0.99 times that limit, with four fifths between 0.78 and 1.22 times, and all between 0.3 and 2.5. Another 70 weak scatterers, whose limit is under 5 µΩ·cm, gave 0.8 to 2.3 times, and 34 that were run with spin 0.2 to 1.9. In semimetals and other hosts with few carriers, 46 gave 0.1 to 3.3 times. That leaves out the cases that we call unresolved and ten whose guests lay in another place, and no larger amount was compared. The functionals share these errors, so their spread is no bound on them.", "lab check": "This method narrowly passed its lab check on crystals. r²SCAN (or PBEsol, for three with moments) was off by a factor of 1.32 on average, where our limit for passing is 1.35, against the measured residual resistivities of 21 crystals with 2 to 26% of vacancies or solutes. It gave 0.6 to 1.3 times the measured value, but 3.5 times for one nitride whose perfect crystal is unstable. It put in the right order all ten pairs that differ only in amount, and whose measured values differ by over 20%. None had interstitials or exchanged atoms, and none was of NiAl, TiN, Ru, Mo, Rh or Ir.", "doubts": ["Some of these results are doubtful; see the notes after them."], "results": {"r²SCAN": {"the residual resistivity, in µΩ·cm": 635, "the same from each cell alone, µΩ·cm": [480, 832, 592], "the same from η of 0.2 to 0.6 eV, µΩ·cm": 600, "the same for the perfect crystal, which should give zero, µΩ·cm": 1.8, "states at the Fermi level, per eV and atom": 0.24, "the perfect crystal's states there": 0.33}, "PBEsol": {"the residual resistivity, in µΩ·cm": 556, "the same from each cell alone, µΩ·cm": [432, 716, 521], "the same from η of 0.2 to 0.6 eV, µΩ·cm": 530, "the same for the perfect crystal, which should give zero, µΩ·cm": 2.3, "states at the Fermi level, per eV and atom": 0.27, "the perfect crystal's states there": 0.36}, "LDA": {"the residual resistivity, in µΩ·cm": 542, "the same from each cell alone, µΩ·cm": [421, 694, 510], "the same from η of 0.2 to 0.6 eV, µΩ·cm": 517, "the same for the perfect crystal, which should give zero, µΩ·cm": 2.3, "states at the Fermi level, per eV and atom": 0.27, "the perfect crystal's states there": 0.36}}, "the methods' range, as % of their mean": 16, "the resistivity over the number of defects for each 100 of all the sites, µΩ·cm": {"r²SCAN": 53, "PBEsol": 46, "LDA": 45}, "each element's rough share of the states at the Fermi level within the atoms' spheres, in r²SCAN, %": {"Si": 16, "Ir": 84}, "the relaxed cells, in PBEsol": {"density, g/cm³": 11.0, "the perfect crystal's density, g/cm³": 13.0, "swelling over the perfect crystal with as many sites, % by volume (unsure by 0.5 points or more)": -6.2, "the largest principal strain of any cell against the perfect crystal, at equal volumes, % (unsure by up to 2 points)": 5.9, "rms move of the atoms from their sites, Å": 0.22, "shortest and typical distance from an atom of the first element to the nearest of the second, Å": {"Ir–Ir": [2.75, 2.86], "Ir–Si": [2.25, 2.37], "Si–Si": [2.33, 2.66]}}, "the first cell": {"vectors, Å": [[-5.492, -3.089, 12.321], [-5.488, 12.518, 0.045], [-11.011, -6.295, -6.203]], "atoms, Å": [["Si", -9.93, -2.09, -2.46], ["Si", -6.95, -0.75, -3.08], ["Si", -7.26, -2.18, -0.45], ["Si", -14.78, -3.92, 6.38], ["Si", -9.87, 0.57, -2.48], ["Si", -12.03, -0.96, 8.77], ["Si", -7.28, 0.77, -0.41], ["Si", -14.8, -0.88, 6.42], ["Si", -15.57, 0.79, 3.54], ["Si", -11.93, 2.29, 2.75], ["Si", -12.74, 0.68, 5.72], ["Si", -14.9, 2.43, 0.44], ["Si", -9.91, 3.7, -2.64], ["Si", -12.15, 2.24, 8.87], ["Si", -7.38, 3.61, -0.4], ["Si", -14.76, 2.28, 6.58], ["Si", -15.39, 4.09, 3.53], ["Si", -11.98, 5.53, 2.81], ["Si", -12.73, 3.99, 5.71], ["Si", -14.68, 5.55, 0.31], ["Si", -10.07, 7.02, -2.61], ["Si", -12.0, 5.51, 8.71], ["Si", -7.06, 6.93, -0.32], ["Si", -14.92, 5.7, 6.79], ["Si", -9.91, -5.47, 3.42], ["Si", -11.93, 8.68, 2.72], ["Si", -12.75, 7.17, 5.78], ["Si", -9.32, -3.87, 0.3], ["Si", -9.65, -5.34, 9.75], ["Si", -6.28, -3.49, 8.76], ["Si", -7.07, 10.18, -0.58], ["Si", -9.33, -3.7, 6.51], ["Si", -9.96, -2.11, 3.55], ["Si", -6.59, -0.81, 2.89], ["Si", -7.19, -2.28, 5.78], ["Si", -9.37, -0.79, 0.04], ["Si", -9.98, -2.25, 9.44], ["Si", -6.55, -0.43, 8.63], ["Si", -1.51, 0.89, -0.25], ["Si", -9.26, -0.57, 6.53], ["Si", -9.9, 0.5, 3.58], ["Si", -6.74, 2.19, 2.82], ["Si", -7.08, 0.61, 6.07], ["Si", -9.22, 2.39, 0.54], ["Si", -9.94, 0.73, 9.47], ["Si", -6.51, 2.12, 8.68], ["Si", -7.28, 0.85, 12.0], ["Si", -9.2, 2.04, 6.55], ["Si", -9.91, 3.9, 3.64], ["Si", -6.7, 5.38, 2.66], ["Si", -7.27, 3.84, 5.54], ["Si", -9.24, 5.44, 0.49], ["Si", -10.04, 3.81, 9.64], ["Si", -17.53, -0.83, 2.52], ["Si", -18.34, -2.46, 5.74], ["Si", -9.37, 5.51, 6.68], ["Si", -9.84, 7.05, 3.54], ["Si", -6.38, 8.47, 2.64], ["Si", -7.17, 7.06, 5.72], ["Si", -9.2, 8.61, 0.28], ["Si", -9.94, 7.11, 9.7], ["Si", -17.53, 2.49, 2.55], ["Si", -18.25, 0.72, 5.68], ["Si", -9.15, 8.85, 6.61], ["Si", -4.41, -2.31, 3.39], ["Si", -17.47, 5.52, -3.58], ["Si", -18.03, 3.85, -0.45], ["Si", -3.57, -0.72, 0.34], ["Si", -15.13, -8.34, 3.29], ["Si", -12.26, -6.9, 2.76], ["Si", -18.27, 4.07, 5.7], ["Si", -3.83, -1.21, 6.88], ["Si", -4.49, 0.74, 3.45], ["Si", -11.98, -3.85, -3.47], ["Si", -12.95, -5.67, -0.15], ["Si", -3.77, 2.38, 0.36], ["Si", -15.13, -5.59, 3.14], ["Si", -12.14, -3.88, 2.72], ["Si", -12.32, -5.37, 6.23], ["Si", -14.77, -4.11, 0.55], ["Si", -4.54, 3.81, 3.54], ["Si", -11.99, -0.72, -3.26], ["Si", -12.85, -2.33, -0.44], ["Si", -4.03, 5.49, 0.51], ["Si", -15.51, -2.5, 3.33], ["Si", -11.98, -0.84, 2.79], ["Si", -12.76, -2.49, 5.64], ["Si", -14.96, -0.7, 0.38], ["Si", -15.64, 0.91, -2.7], ["Si", -12.01, 2.22, -3.36], ["Si", -12.78, 0.72, -0.31], ["Si", -3.93, 8.55, 0.28], ["Si", -15.5, 3.86, -2.71], ["Si", -11.93, 5.35, -3.53], ["Si", -12.73, 3.85, -0.31], ["Si", -20.22, 2.4, 6.59], ["Si", -9.71, -5.33, -2.6], ["Si", -12.13, 8.67, -3.36], ["Si", -12.58, 7.07, -0.54], ["Si", -15.19, -7.05, 6.69], ["Ir", -13.76, -5.35, 8.06], ["Ir", -10.98, 2.22, -1.15], ["Ir", -13.79, -2.44, 8.02], ["Ir", -11.0, 0.63, 1.23], ["Ir", -16.51, 2.51, 4.88], ["Ir", -13.9, 0.8, 1.86], ["Ir", -13.74, 2.38, 4.34], ["Ir", -11.01, 0.74, 7.36], ["Ir", -11.0, 5.28, -1.23], ["Ir", -13.76, 0.53, 8.04], ["Ir", -8.3, 5.38, -1.77], ["Ir", -10.87, 3.92, 1.35], ["Ir", -16.54, 5.62, 5.01], ["Ir", -13.67, 4.04, 1.92], ["Ir", -11.02, 3.74, 7.41], ["Ir", -11.09, 8.86, -1.26], ["Ir", -13.79, 3.95, 7.93], ["Ir", -8.1, 8.42, -1.88], ["Ir", -10.94, 7.12, 1.24], ["Ir", -11.06, -3.9, 4.94], ["Ir", -13.68, 7.14, 1.8], ["Ir", -8.27, -3.78, 4.25], ["Ir", -10.93, 7.28, 7.49], ["Ir", -5.48, -0.69, -1.32], ["Ir", -13.71, 7.32, 8.0], ["Ir", -8.13, -3.57, 10.43], ["Ir", -5.45, -2.21, 1.22], ["Ir", -8.24, -2.3, 1.79], ["Ir", -5.59, 2.26, -1.26], ["Ir", -8.13, -2.17, 7.95], ["Ir", -8.24, -0.67, 10.41], ["Ir", -5.42, 0.7, 1.26], ["Ir", -10.9, 2.15, 4.92], ["Ir", -8.24, 0.56, 1.9], ["Ir", -5.57, 5.25, -1.2], ["Ir", -8.25, 2.27, 10.35], ["Ir", -5.66, 3.73, 1.31], ["Ir", -11.06, 5.67, 5.04], ["Ir", -16.52, -2.46, 1.11], ["Ir", -8.25, 3.76, 7.78], ["Ir", -8.4, 5.38, 10.37], ["Ir", -10.96, 8.71, 4.99], ["Ir", -8.13, 7.07, 1.87], ["Ir", -8.12, 8.69, 4.31], ["Ir", -10.9, 8.87, 11.07], ["Ir", -8.09, 7.12, 7.95], ["Ir", -19.21, 2.43, 4.24], ["Ir", -5.44, 10.19, 1.2], ["Ir", -5.48, -0.84, 5.06], ["Ir", -8.17, 10.1, 1.75], ["Ir", -2.72, -0.8, 4.3], ["Ir", -16.47, 4.13, 1.23], ["Ir", -16.44, -6.97, 4.77], ["Ir", -5.61, 2.15, 5.02], ["Ir", -2.57, 0.92, 1.86], ["Ir", -13.77, -4.09, -1.78], ["Ir", -11.06, -5.43, 1.23], ["Ir", -16.42, -4.13, 4.72], ["Ir", -11.06, -2.18, -4.89], ["Ir", -5.66, 5.46, 4.89], ["Ir", -2.8, 3.95, 1.91], ["Ir", -13.83, -0.69, -1.83], ["Ir", -11.01, -2.33, 1.13], ["Ir", -16.61, -0.99, 4.78], ["Ir", -13.74, -2.3, 1.84], ["Ir", -13.77, -0.86, 4.29], ["Ir", -16.55, -2.37, 7.37], ["Ir", -13.88, 0.71, -4.38], ["Ir", -13.89, 2.32, -1.79], ["Ir", -16.49, 0.59, 7.33], ["Ir", -16.48, 5.55, -1.36], ["Ir", -13.72, 3.72, -4.38], ["Ir", -13.7, 5.43, -1.91], ["Ir", -16.54, 4.04, 7.47], ["Ir", -10.98, -3.89, -1.32], ["Ir", -13.8, 7.24, -4.39]]}, "notes_on_the_results": {"doubts": ["In r²SCAN and PBEsol the cells differ so much that the value is over 15% unsure.", "Above about 300 µΩ·cm, localisation and the functionals' too small gaps matter, so the true value may be far higher.", "In our other runs, in r²SCAN and PBEsol, this crystal distorted throughout a point defect's cell, so part of the value may come from the host's own distortion.", "A cell changed its shape by 6%, which a film's surroundings might not allow."]}, "run_times": ["relaxations with the learned potential PET-MAD, and not DFT, 4 runs (176 to 200 atoms): 37 to 59 s each on 4 vCPUs (Intel Xeon).", "PBEsol relaxation, in VASP, 7 runs (176 to 200 atoms): 2,485 to 3,628 s each on 32 vCPUs (AMD EPYC).", "r²SCAN single point with optical matrix elements, in VASP, 6 runs (176 to 200 atoms): 1,287 to 2,525 s each on 32 vCPUs (AMD EPYC, Intel Xeon).", "PBEsol single point with optical matrix elements, in VASP, 6 runs (176 to 200 atoms): 1,130 to 1,414 s each on 32 vCPUs (AMD EPYC, Intel Xeon).", "LDA single point with optical matrix elements, in VASP, 6 runs (176 to 200 atoms): 832 to 1,613 s each on 32 vCPUs (AMD EPYC, Intel Xeon)."]}